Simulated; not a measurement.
{"formula": "Zr3CoNiIrAl3", "space_group": "P-6", "property": "magnetic moments under pressure", "method": {"name": "r²SCAN, from cells of slightly less and more volume with the shape and atoms relaxed, at 0 K", "program": "dft", "known_error": "In our tests of r²SCAN on three strongly magnetic metals, the net moment's fall with pressure was within 12% of the measured one in two of them, but three times too small in YFe₂, and in 29 crystals whose d ln m/d ln V was 1 or more, another meta-GGA found no magnetic order in half, and typically differed by a factor of two in the rest."}, "notes": ["The values leave out spin–orbit coupling.", "The remaining notes are on the crystal's structure and ground state.", "r²SCAN puts the magnetic metals Cr, Fe and Co too low in energy beside many of their compounds, so one that has been made can seem unstable, most of all where that element is among its competing phases.", "r²SCAN can give a metal moments that are too large, or that the real one lacks, and can choose the wrong order."], "structure": {"cell": {"a": 7.045, "c": 3.413}, "sites": [["Zr", "3j", 0.3245, 0.0706, 0], ["Co", "1b", 0, 0, 0.5], ["Ni", "1c", "1/3", "2/3", 0], ["Ir", "1f", "2/3", "1/3", 0.5], ["Al", "3k", 0.0862, 0.6667, 0.5]], "relaxed_in": "r²SCAN", "starting_structure": "a calculated one from the Open Quantum Materials Database"}, "values": {"log_moment_slope_with_log_volume": 3.89, "hydrostatic_bulk_modulus_GPa": 152}, "ground_state": {"method": "r²SCAN", "program": "dft", "energy_above_hull_meV_per_atom": 17, "magnetic_order": "ferromagnetic"}, "notes_on_the_results": {"notes": ["With 2% less and more volume (steps of 0.02 in ln V), and the shape and atoms relaxed, in the same magnetic order, the pressure changes by +3.17 and −2.92 GPa, which is a bulk modulus of 152 GPa. Each 1% of volume changes a by 0.29% and c by 0.41%.", "The integral of the spin density's size, which is 0.17 μB per atom, changes by −7.85% when squeezed and by +7.72% when stretched, so d ln m/d ln V is 3.89. The net moment changes by −0.021 and +0.022 μB per formula unit."]}, "run_times": {"this_property": ["r²SCAN relaxation in a fixed cell, 7 runs (9 atoms, 735 k-points, spin-polarised): from 22 s (2 steps) to 39 s (3 steps) on 16 vCPUs, summing to 3.1 min."]}}